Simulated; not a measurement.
{"subject": "A step of wet etching: the Si–As bond of SiF₃–AsH₂, attacked in water by HO₂⁻, as an oxidant, with 3 further water molecules", "context": "The cluster is a free molecule that stands for one site of arsenic-doped silicon, with no lattice to hold it. The etchant is met in the SC-1 clean. Clusters and etchants are crossed systematically, so this needn't be a workable etch, and one step's rate isn't a film's etch rate.", "cluster_smiles": "F[Si:1](F)(F)[AsH2:2]", "etchant_smiles": "[O-:3][OH:4]", "numbered_atoms": "1 is the centre, 2 leaves it, and 3 or an atom like it attacks, and parts from 4. Protons on N, O, S and halogens are free to move, so the names are of the starting forms.", "total_charge": -1, "method": {"search": "A learned potential (OrbMol-v2), with a correction for the solvent that we fitted to DFT, searched at random for the complexes, intermediates and saddles, with protons passing directly or by way of the other molecules. It kept only paths on which the named etchant breaks the named bond, though a water may bind the centre too, and which leave the cluster's other bonds whole. So an attack by another of the molecules, on another bond or on a capping group may be faster. Most of that search ran on a quicker network that we taught to copy the potential, which then refined the lowest. All structures are closed shells, so no path by way of radicals, or of the solid's own electrons and holes, was searched.", "structures_and_vibrations": "B3LYP-D4 in PySCF, in a C-PCM continuum of water with SMD's radii (but at least 2 Å for metals), then converged the lowest candidates, followed each saddle downhill to both its ends by relaxations in short steps, and gave the vibrations, by differences of its forces. Its basis is def2-SVP on H to F, and def2-TZVP on heavier atoms without the main groups' f functions, with diffuse functions on N, chalcogens and halogens. Every structure, vibration and energy here is from DFT or beyond. ", "energies": "Final energies are single points by PySCF, in the def2-TZVPD basis with density fitting, in SMD's continuum of water at 25 °C, with SMD18's radii for Br and I and at least 2 Å for each metal. Elements past Kr have def2's scalar-relativistic core potentials, and there is no other relativity, no spin–orbit coupling and no counterpoise correction. The second continuum is C-PCM, with 1.2 times the van der Waals radii (1.32 Å for H, and at least 2.4 Å for metals) and no surface tensions. The values in a vacuum are on the same structures. There most ions with two or more negative charges don't bind their last electrons, which only the basis holds in. CCSD(T) is a composite estimate of its basis limit in a vacuum, with ωB97M-V's solvation energy added: Hartree–Fock in quadruple zeta, MP2's correlation extrapolated from triple and quadruple zeta (both by PySCF), and Psi4's DLPNO-CCSD(T) less its local MP2 in triple zeta, with its normal cut-offs, but for a tight one on pairs and looser ones on triples. The bases are jun-cc-pV(n+d)Z for H, B to F and Al to Cl, cc-pwCVnZ for the d block, and aug-cc-pwCVnZ less its highest diffuse shell for the heavier p block, with core potentials from Cu on. The d block's outer cores and the heavier p block's d shells are correlated, and other cores are frozen. On 14 small reactions of ours, the local approximation was 0.014 eV (0.6% of their mean size) from canonical CCSD(T) on average, and at most 0.04 eV (3%), and bound every complex a little too weakly.", "charges_and_bond_orders": "Charges, Wiberg's bond orders (both in intrinsic atomic orbitals) and frontier levels are ωB97M-V's in SMD. Atoms are numbered by their lines in that point's own structure, and angles are in degrees.", "free_energies": "A free energy adds to each method's energy the zero-point and thermal terms of a rigid rotor and harmonic oscillator, with Grimme's free-rotor entropy for soft modes, at 1 mol/L. Each state is the lowest arrangement that was found for it, with no symmetry number or entropy of conformers, so values are for one bond. Changes of conformer and of hydrogen bonds, the moves of protons away from an intermediate's centre or within the reactants' and products' complexes, and a metal's uptake of water are all taken to be fast.", "barriers_and_rates": "The barrier is the largest rise in free energy along the path, from the separate reactants, their complex, or any intermediate that is reached before that rise's top. B3LYP-D4, with estimated thermal terms, judges which minima off the path are so reached. But where such a minimum seemed deep enough to raise the barrier, and its way in lay within about 30 kJ/mol of that top, ωB97M-V at 25 °C settles it for all methods. Every method's barrier is along the path that is lowest by ωB97M-V, which needn't be its own lowest. Rates are Eyring's, with no tunnelling or recrossing. The continuum is that of pure water at 25 °C at every temperature, which is a rough stand-in for a hot or concentrated bath, and its own entropy is counted in the energy. Bringing molecules together costs a gas's entropy here, so a barrier from the separate reactants probably grows too fast with temperature, by roughly 15 kJ/mol in 100 K, and these rates give no reliable activation energy."}, "known_errors": "These calculations missed their check against measurements, in every method. On 31 measured rates of molecules in water, ωB97M-V's barriers are 13 kJ/mol (17%) off on average, which is over a hundredfold in rate. It orders 49 of 53 clearly different pairs of molecules' rates rightly, but its differences are about as far off as the measured ones are large. Against 19 etch rates of Si, Ge and their compounds, each taken as one site's barrier, it's 27 kJ/mol (30%) off, and orders only 16 of 21 clear pairs rightly, so it doesn't predict selectivities. Its 22 activation energies are 30 kJ/mol (51%) too low on average. No molecule tested an oxidation, fluoride's attack on Si, or any bond of Si or Ge but Si–O, and nothing tested HfO₂, ZrO₂, a low-k film or any III–V compound but AlN. In our oxidations by peroxides, ωB97M-V is on average 14 kJ/mol (about 12% of the barrier) above CCSD(T) at 100 highest saddles whose O–O is over 1.7 Å, by up to 49, but on average level with it at 292 shorter ones. So a barrier with a long O–O is probably too high, and its choice between two mechanisms with unlike O–O lengths is unreliable. The products' complex is the lowest oxidised form that was found, which may lie further steps beyond the last saddle. In our own tests, three new searches in place of the one, with an earlier and less thorough way of following them up, moved 102 barriers by 4 kJ/mol (6%) on average, 13 of them by over 10, and by at most 26. Converging and vibrating the structures again in a triple-zeta basis on every atom moved 21 smaller cases' barriers by 1.2 kJ/mol (1.4%) on average, and by at most 4. The forces leave out the grid's response. Adding it, on a finer grid, moved 34 structures' free energies by 0.3 kJ/mol on average (0.4% of a typical barrier), and by at most 3.", "separate_reactants": {"about": "The zero of every level is the cluster alone at 1 mol/L, and the etchant together with its waters at 1 mol/L, each in the continuum. The etchant's waters are arranged as in a further search, for forms with fewer hydrogen bonds, whose softer vibrations lower the free energy. ", "cluster": {"centre": "Si2", "centre's_charge": 1.74, "centre's_neighbours": [{"atoms": "Si2–As5", "group": "AsH₂, which leaves", "length_ang": 2.336, "bond_order": 1.01, "charge": -0.01}, {"atoms": "Si2–F1", "group": "F", "length_ang": 1.605, "bond_order": 0.64, "charge": -0.58, "hydrogen_bonds_accepted": 0, "angle_from_the_leaving_atom": 117}, {"atoms": "Si2–F3", "group": "F", "length_ang": 1.605, "bond_order": 0.64, "charge": -0.58, "hydrogen_bonds_accepted": 0, "angle_from_the_leaving_atom": 112}, {"atoms": "Si2–F4", "group": "F", "length_ang": 1.605, "bond_order": 0.64, "charge": -0.58, "hydrogen_bonds_accepted": 0, "angle_from_the_leaving_atom": 112}], "highest_filled_eV": -10.052, "lowest_empty_eV": 0.821}, "etchant_with_its_waters": {"molecules": "HO₂⁻ + 3 H₂O", "highest_filled_eV": -8.871, "imaginary_modes_counted_as_real_per_cm": ["54i"]}}, "mechanism": "oxidation in several steps", "lowest_path_found": [{"point": "the reactants' complex", "molecules": "AsSiH₂F₃ + HO₂⁻ + 3 H₂O", "free_energy_at_25_C_kJ_per_mol": {"ωB97M-V": 36.8, "PBE0-D3(BJ)": 37.3, "r²SCAN-D4": 35.7, "LC-ωPBE-D3(BJ)": 37.4, "ωB97M-V in C-PCM": 45.8}, "energy_without_thermal_terms_by_ωB97M-V_kJ_per_mol": -22.5, "centre": "Si2", "centre's_charge": 1.73, "centre's_neighbours": [{"atoms": "Si2–As5", "group": "AsH₂, which leaves", "length_ang": 2.338, "bond_order": 1.0, "charge": -0.01}, {"atoms": "Si2–F1", "group": "F", "length_ang": 1.604, "bond_order": 0.64, "charge": -0.58, "hydrogen_bonds_accepted": 0, "angle_from_the_leaving_atom": 113}, {"atoms": "Si2–F3", "group": "F", "length_ang": 1.607, "bond_order": 0.63, "charge": -0.58, "hydrogen_bonds_accepted": 0, "angle_from_the_leaving_atom": 115}, {"atoms": "Si2–F4", "group": "F", "length_ang": 1.602, "bond_order": 0.64, "charge": -0.57, "hydrogen_bonds_accepted": 0, "angle_from_the_leaving_atom": 115}]}, {"point": "held point 1", "what": "No lower saddle was found for this part, in which Si2–O6 forms. In its place this is the structure relaxed with Si2–O6 held apart, from which DFT falls to the bonded side when it's let go.", "force_left_on_that_bond_eV_per_ang": 0.07, "free_energy_at_25_C_kJ_per_mol": {"ωB97M-V": 35.4, "PBE0-D3(BJ)": 38.3, "r²SCAN-D4": 33.3, "LC-ωPBE-D3(BJ)": 38.6, "ωB97M-V in C-PCM": 40.5}, "energy_without_thermal_terms_by_ωB97M-V_kJ_per_mol": -22.5, "note": "By ωB97M-V, with the thermal terms, it lies under a neighbouring minimum, and so is no barrier from that side.", "centre": "Si2", "centre's_charge": 1.72, "centre's_neighbours": [{"atoms": "Si2–As5", "group": "AsH₂, which leaves", "length_ang": 2.337, "bond_order": 1.01, "charge": -0.01}, {"atoms": "Si2–F1", "group": "F", "length_ang": 1.608, "bond_order": 0.63, "charge": -0.57, "hydrogen_bonds_accepted": 1, "angle_from_the_leaving_atom": 115}, {"atoms": "Si2–F3", "group": "F", "length_ang": 1.607, "bond_order": 0.63, "charge": -0.58, "hydrogen_bonds_accepted": 0, "angle_from_the_leaving_atom": 111}, {"atoms": "Si2–F4", "group": "F", "length_ang": 1.603, "bond_order": 0.64, "charge": -0.57, "hydrogen_bonds_accepted": 0, "angle_from_the_leaving_atom": 118}, {"atoms": "Si2–O6", "group": "O(O)", "length_ang": 3.368, "bond_order": 0, "charge": -0.56, "hydrogen_bonds_accepted": 3, "angle_from_the_leaving_atom": 75}]}, {"point": "intermediate 1", "what": "an adduct", "molecules": "AsSiH₃O₂F₃⁻ + 3 H₂O", "free_energy_at_25_C_kJ_per_mol": {"ωB97M-V": -36.7, "PBE0-D3(BJ)": -33.7, "r²SCAN-D4": -42.4, "LC-ωPBE-D3(BJ)": -33.0, "ωB97M-V in C-PCM": -50.1}, "energy_without_thermal_terms_by_ωB97M-V_kJ_per_mol": -116.2, "centre": "Si2", "centre's_charge": 1.71, "centre's_neighbours": [{"atoms": "Si2–As5", "group": "AsH₂, which leaves", "length_ang": 2.4, "bond_order": 0.86, "charge": -0.16}, {"atoms": "Si2–F1", "group": "F", "length_ang": 1.652, "bond_order": 0.57, "charge": -0.6, "hydrogen_bonds_accepted": 0, "angle_from_the_leaving_atom": 122}, {"atoms": "Si2–F3", "group": "F", "length_ang": 1.645, "bond_order": 0.59, "charge": -0.61, "hydrogen_bonds_accepted": 0, "angle_from_the_leaving_atom": 129}, {"atoms": "Si2–F4", "group": "F", "length_ang": 1.703, "bond_order": 0.5, "charge": -0.65, "hydrogen_bonds_accepted": 0, "angle_from_the_leaving_atom": 89}, {"atoms": "Si2–O7", "group": "O(O)", "length_ang": 1.771, "bond_order": 0.55, "charge": -0.56, "hydrogen_bonds_accepted": 1, "angle_from_the_leaving_atom": 86}]}, {"point": "saddle 1", "what": "Between the two ends of its descents, As5–O6 forms, Si2–As5 breaks, O6–O7 breaks and H13 moves from O9 to O7.", "unstable_mode_per_cm": "421i", "that_mode_mostly_changes": ["O6–O7", "As5–O6"], "free_energy_at_25_C_kJ_per_mol": {"ωB97M-V": 10.8, "PBE0-D3(BJ)": -4.7, "r²SCAN-D4": -44.1, "LC-ωPBE-D3(BJ)": 32.8, "ωB97M-V in C-PCM": -4.4}, "energy_without_thermal_terms_by_ωB97M-V_kJ_per_mol": -60.9, "centre": "Si2", "centre's_charge": 1.84, "centre's_neighbours": [{"atoms": "Si2–As5", "group": "AsH₂, which leaves", "length_ang": 2.544, "bond_order": 0.59, "charge": -0.17}, {"atoms": "Si2–F1", "group": "F", "length_ang": 1.636, "bond_order": 0.58, "charge": -0.6, "hydrogen_bonds_accepted": 0, "angle_from_the_leaving_atom": 89}, {"atoms": "Si2–F3", "group": "F", "length_ang": 1.651, "bond_order": 0.57, "charge": -0.62, "hydrogen_bonds_accepted": 0, "angle_from_the_leaving_atom": 175}, {"atoms": "Si2–F4", "group": "F", "length_ang": 1.637, "bond_order": 0.58, "charge": -0.6, "hydrogen_bonds_accepted": 0, "angle_from_the_leaving_atom": 89}, {"atoms": "Si2–O6", "group": "O(O)", "length_ang": 1.655, "bond_order": 0.73, "charge": -0.61, "hydrogen_bonds_accepted": 0, "angle_from_the_leaving_atom": 77}], "other_changing_bonds": [{"atoms": "As5–O6", "length_ang": 2.705, "bond_order": 0.18}, {"atoms": "O6–O7", "length_ang": 1.69, "bond_order": 0.76}]}, {"point": "the products' complex", "molecules": "AsSiH₃O₂F₃⁻ + 3 H₂O", "free_energy_at_25_C_kJ_per_mol": {"ωB97M-V": -438.8, "PBE0-D3(BJ)": -415.1, "r²SCAN-D4": -427.9, "LC-ωPBE-D3(BJ)": -430.3, "ωB97M-V in C-PCM": -444.7}, "energy_without_thermal_terms_by_ωB97M-V_kJ_per_mol": -524.1, "centre": "Si2", "centre's_charge": 1.98, "centre's_neighbours": [{"atoms": "Si2–As5", "group": "AsH₂(O), which leaves", "length_ang": 3.141, "bond_order": 0, "charge": 0.58}, {"atoms": "Si2–F1", "group": "F", "length_ang": 1.712, "bond_order": 0.48, "charge": -0.62, "hydrogen_bonds_accepted": 1}, {"atoms": "Si2–F3", "group": "F", "length_ang": 1.645, "bond_order": 0.59, "charge": -0.61, "hydrogen_bonds_accepted": 0}, {"atoms": "Si2–F4", "group": "F", "length_ang": 1.72, "bond_order": 0.49, "charge": -0.65, "hydrogen_bonds_accepted": 0}, {"atoms": "Si2–O6", "group": "O(As)", "length_ang": 1.657, "bond_order": 0.71, "charge": -0.94, "hydrogen_bonds_accepted": 1}, {"atoms": "Si2–O9", "group": "OH", "length_ang": 1.679, "bond_order": 0.68, "charge": -0.89, "hydrogen_bonds_accepted": 1}]}], "barrier": {"at_25_C_kJ_per_mol": {"ωB97M-V": 47.4, "PBE0-D3(BJ)": 38.3, "r²SCAN-D4": 35.7, "LC-ωPBE-D3(BJ)": 65.8, "ωB97M-V in C-PCM": 45.8}, "range_over_the_methods_kJ_per_mol": 30.1, "that_range_as_percent_of_ωB97M-V's_barrier": 63, "by_ωB97M-V_it_runs": "from intermediate 1 to saddle 1", "its_parts_by_ωB97M-V_kJ_per_mol": {"energy_in_a_vacuum": 42.2, "the_continuum": 13.1, "zero_point_energy": -6.4, "thermal_enthalpy": 0.9, "minus_T_times_entropy": -2.4}, "the_same_rise_by_the_structures'_B3LYP-D4_kJ_per_mol": 22.9}, "rates": [{"celsius": 25, "barrier_by_ωB97M-V_kJ_per_mol": 47.4, "log10_of_the_rate_per_second_with_1_mol_per_L_of_etchant": {"ωB97M-V": 4.5, "PBE0-D3(BJ)": 6.1, "r²SCAN-D4": 6.5, "LC-ωPBE-D3(BJ)": 1.3, "ωB97M-V in C-PCM": 4.8}}, {"celsius": 80, "barrier_by_ωB97M-V_kJ_per_mol": 47.1, "log10_of_the_rate_per_second_with_1_mol_per_L_of_etchant": {"ωB97M-V": 5.9, "PBE0-D3(BJ)": 5.8, "r²SCAN-D4": 6.1, "LC-ωPBE-D3(BJ)": 3.2, "ωB97M-V in C-PCM": 4.7}}], "another_path": {"mechanism": "oxidation in several steps", "points": ["the reactants' complex", {"point": "held point 2", "what": "No lower saddle was found for this part, in which Si2–O8 forms and H14 moves from O8 to O6. In its place this is the structure relaxed with Si2–O8 held apart, from which DFT falls to the bonded side when it's let go.", "force_left_on_that_bond_eV_per_ang": 0.04, "free_energy_at_25_C_kJ_per_mol": {"ωB97M-V": 42.7, "PBE0-D3(BJ)": 44.7, "r²SCAN-D4": 40.3, "LC-ωPBE-D3(BJ)": 45.8, "ωB97M-V in C-PCM": 44.8}, "energy_without_thermal_terms_by_ωB97M-V_kJ_per_mol": -16.0, "centre": "Si2", "centre's_charge": 1.72, "centre's_neighbours": [{"atoms": "Si2–As5", "group": "AsH₂, which leaves", "length_ang": 2.341, "bond_order": 1.01, "charge": -0.01}, {"atoms": "Si2–F1", "group": "F", "length_ang": 1.602, "bond_order": 0.64, "charge": -0.57, "hydrogen_bonds_accepted": 0, "angle_from_the_leaving_atom": 117}, {"atoms": "Si2–F3", "group": "F", "length_ang": 1.609, "bond_order": 0.62, "charge": -0.57, "hydrogen_bonds_accepted": 1, "angle_from_the_leaving_atom": 114}, {"atoms": "Si2–F4", "group": "F", "length_ang": 1.607, "bond_order": 0.64, "charge": -0.58, "hydrogen_bonds_accepted": 0, "angle_from_the_leaving_atom": 112}, {"atoms": "Si2–O8", "group": "OH₂", "length_ang": 3.369, "bond_order": 0, "charge": -0.86, "hydrogen_bonds_accepted": 0, "angle_from_the_leaving_atom": 75}], "other_imaginary_modes_counted_as_real_per_cm": ["49i"]}, {"point": "intermediate 2", "what": "an adduct", "molecules": "AsSiH₃OF₃⁻ + H₂O₂ + 2 H₂O", "free_energy_at_25_C_kJ_per_mol": {"ωB97M-V": -49.6, "PBE0-D3(BJ)": -46.6, "r²SCAN-D4": -50.4, "LC-ωPBE-D3(BJ)": -50.5, "ωB97M-V in C-PCM": -63.3}, "energy_without_thermal_terms_by_ωB97M-V_kJ_per_mol": -132.7, "centre": "Si2", "centre's_charge": 1.71, "centre's_neighbours": [{"atoms": "Si2–As5", "group": "AsH₂, which leaves", "length_ang": 2.384, "bond_order": 0.87, "charge": -0.17}, {"atoms": "Si2–F1", "group": "F", "length_ang": 1.762, "bond_order": 0.44, "charge": -0.63, "hydrogen_bonds_accepted": 1, "angle_from_the_leaving_atom": 89}, {"atoms": "Si2–F3", "group": "F", "length_ang": 1.706, "bond_order": 0.49, "charge": -0.66, "hydrogen_bonds_accepted": 0, "angle_from_the_leaving_atom": 92}, {"atoms": "Si2–F4", "group": "F", "length_ang": 1.65, "bond_order": 0.58, "charge": -0.61, "hydrogen_bonds_accepted": 0, "angle_from_the_leaving_atom": 119}, {"atoms": "Si2–O8", "group": "OH", "length_ang": 1.673, "bond_order": 0.7, "charge": -0.9, "hydrogen_bonds_accepted": 1, "angle_from_the_leaving_atom": 125}], "imaginary_modes_counted_as_real_per_cm": ["13i"]}, {"point": "saddle 2", "what": "Between the two ends of its descents, Si2–O6 forms, H14 moves from O8 to O10, H16 moves from O6 to O9 and H18 moves from O9 to O8.", "unstable_mode_per_cm": "611i", "that_mode_mostly_changes": ["O8–H18", "O9–H18"], "free_energy_at_25_C_kJ_per_mol": {"ωB97M-V": 15.8, "PBE0-D3(BJ)": 14.8, "r²SCAN-D4": -5.1, "LC-ωPBE-D3(BJ)": 13.6, "ωB97M-V in C-PCM": 3.7}, "energy_without_thermal_terms_by_ωB97M-V_kJ_per_mol": -62.2, "centre": "Si2", "centre's_charge": 1.72, "centre's_neighbours": [{"atoms": "Si2–As5", "group": "AsH₂, which leaves", "length_ang": 2.484, "bond_order": 0.69, "charge": -0.3}, {"atoms": "Si2–F1", "group": "F", "length_ang": 1.712, "bond_order": 0.49, "charge": -0.65, "hydrogen_bonds_accepted": 0, "angle_from_the_leaving_atom": 92}, {"atoms": "Si2–F3", "group": "F", "length_ang": 1.722, "bond_order": 0.49, "charge": -0.66, "hydrogen_bonds_accepted": 0, "angle_from_the_leaving_atom": 88}, {"atoms": "Si2–F4", "group": "F", "length_ang": 1.728, "bond_order": 0.48, "charge": -0.62, "hydrogen_bonds_accepted": 1, "angle_from_the_leaving_atom": 175}, {"atoms": "Si2–O6", "group": "O(O)", "length_ang": 1.841, "bond_order": 0.48, "charge": -0.52, "hydrogen_bonds_accepted": 1, "angle_from_the_leaving_atom": 88}, {"atoms": "Si2–O10", "group": "OH", "length_ang": 1.786, "bond_order": 0.53, "charge": -0.88, "hydrogen_bonds_accepted": 1, "angle_from_the_leaving_atom": 94}], "other_changing_bonds": [{"atoms": "O6–H16", "length_ang": 1.494, "bond_order": 0.2}, {"atoms": "O8–H14", "length_ang": 1.041, "bond_order": 0.63}, {"atoms": "O8–H18", "length_ang": 1.239, "bond_order": 0.39}, {"atoms": "O9–H16", "length_ang": 1.04, "bond_order": 0.64}, {"atoms": "O9–H18", "length_ang": 1.18, "bond_order": 0.45}, {"atoms": "O10–H14", "length_ang": 1.486, "bond_order": 0.21}]}, {"point": "intermediate 3", "what": "an adduct", "molecules": "AsSiH₅O₃F₃⁻ + 2 H₂O", "free_energy_at_25_C_kJ_per_mol": {"ωB97M-V": -18.1, "PBE0-D3(BJ)": -10.3, "r²SCAN-D4": -24.2, "LC-ωPBE-D3(BJ)": -14.5, "ωB97M-V in C-PCM": -33.9}, "energy_without_thermal_terms_by_ωB97M-V_kJ_per_mol": -100.6, "centre": "Si2", "centre's_charge": 1.71, "centre's_neighbours": [{"atoms": "Si2–As5", "group": "AsH₂, which leaves", "length_ang": 2.464, "bond_order": 0.75, "charge": -0.25}, {"atoms": "Si2–F1", "group": "F", "length_ang": 1.694, "bond_order": 0.51, "charge": -0.64, "hydrogen_bonds_accepted": 0, "angle_from_the_leaving_atom": 91}, {"atoms": "Si2–F3", "group": "F", "length_ang": 1.689, "bond_order": 0.52, "charge": -0.64, "hydrogen_bonds_accepted": 0, "angle_from_the_leaving_atom": 96}, {"atoms": "Si2–F4", "group": "F", "length_ang": 1.702, "bond_order": 0.5, "charge": -0.62, "hydrogen_bonds_accepted": 1, "angle_from_the_leaving_atom": 173}, {"atoms": "Si2–O6", "group": "O(O)", "length_ang": 1.782, "bond_order": 0.54, "charge": -0.55, "hydrogen_bonds_accepted": 1, "angle_from_the_leaving_atom": 86}, {"atoms": "Si2–O10", "group": "OH₂", "length_ang": 2.025, "bond_order": 0.33, "charge": -0.71, "hydrogen_bonds_accepted": 0, "angle_from_the_leaving_atom": 90}]}, {"point": "saddle 3", "what": "Between the two ends of its descents, Si2–O10 breaks.", "unstable_mode_per_cm": "46i", "that_mode_mostly_changes": ["Si2–O10"], "free_energy_at_25_C_kJ_per_mol": {"ωB97M-V": -16.7, "PBE0-D3(BJ)": -8.9, "r²SCAN-D4": -20.9, "LC-ωPBE-D3(BJ)": -10.3, "ωB97M-V in C-PCM": -32.2}, "energy_without_thermal_terms_by_ωB97M-V_kJ_per_mol": -92.9, "centre": "Si2", "centre's_charge": 1.72, "centre's_neighbours": [{"atoms": "Si2–As5", "group": "AsH₂, which leaves", "length_ang": 2.434, "bond_order": 0.8, "charge": -0.19}, {"atoms": "Si2–F1", "group": "F", "length_ang": 1.68, "bond_order": 0.53, "charge": -0.63, "hydrogen_bonds_accepted": 0, "angle_from_the_leaving_atom": 88}, {"atoms": "Si2–F3", "group": "F", "length_ang": 1.649, "bond_order": 0.57, "charge": -0.62, "hydrogen_bonds_accepted": 0, "angle_from_the_leaving_atom": 106}, {"atoms": "Si2–F4", "group": "F", "length_ang": 1.675, "bond_order": 0.54, "charge": -0.61, "hydrogen_bonds_accepted": 0, "angle_from_the_leaving_atom": 157}, {"atoms": "Si2–O6", "group": "O(O)", "length_ang": 1.757, "bond_order": 0.58, "charge": -0.54, "hydrogen_bonds_accepted": 1, "angle_from_the_leaving_atom": 85}, {"atoms": "Si2–O10", "group": "OH₂", "length_ang": 2.763, "bond_order": 0.09, "charge": -0.8, "hydrogen_bonds_accepted": 0, "angle_from_the_leaving_atom": 83}], "other_imaginary_modes_counted_as_real_per_cm": ["31i"]}, "intermediate 1", "saddle 1", "the products' complex"], "barrier_at_25_C_kJ_per_mol": {"ωB97M-V": 65.4, "PBE0-D3(BJ)": 61.5, "r²SCAN-D4": 45.3, "LC-ωPBE-D3(BJ)": 83.3, "ωB97M-V in C-PCM": 67.0}}, "net_reaction": {"about": "That bond's reaction with the neutral reagent, between separate molecules in the continuum with no explicit water, each at 1 mol/L but for water, which is pure. The path's own products may differ from these, as by taking up water. Against eight measured equilibria, ωB97M-V's net reactions are 28 kJ/mol (109%) too favourable for the four in which HF replaces a borate's OH, and 6 (47%) off on average for the rest.", "smiles": "F[Si](F)(F)[AsH2] + OO >> F[Si](F)(F)O[AsH2] + O", "free_energy_at_25_C_kJ_per_mol": {"ωB97M-V": -390.3, "PBE0-D3(BJ)": -371.1, "r²SCAN-D4": -379.8, "LC-ωPBE-D3(BJ)": -383.4, "CCSD(T)": -398.0, "ωB97M-V in C-PCM": -385.3}, "energy_without_thermal_terms_by_ωB97M-V_kJ_per_mol": -406.4}, "other_saddles_or_held_points": {"about": "These are the structures' own B3LYP-D4 energies, with no thermal terms, above the reactants' complex. None is on the paths above.", "list": [{"between": ["intermediate 2", "an adduct"], "is_a_saddle": true, "energy_kJ_per_mol": -53.5, "changing_bonds_ang": ["Si–O 2.63"]}, {"between": ["the products' complex", "intermediate 3"], "is_a_saddle": true, "energy_kJ_per_mol": -46.3, "changing_bonds_ang": ["Si–As 2.53", "As–O 2.69", "O–O 1.70"]}, {"between": ["the products' complex", "intermediate 2"], "is_a_saddle": true, "energy_kJ_per_mol": -27.7, "changing_bonds_ang": ["Si–As 2.53", "Si–O 1.86", "As–O 2.79", "O–O 1.68", "O–H 1.03", "O–H 1.54"]}, {"between": ["intermediate 2", "an adduct"], "is_a_saddle": true, "energy_kJ_per_mol": -22.8, "changing_bonds_ang": ["O–H 1.31", "O–H 1.13", "O–H 1.31", "O–H 1.13"]}, {"between": ["the reactants' complex", "an adduct"], "is_a_saddle": false, "energy_kJ_per_mol": 3.4, "changing_bonds_ang": ["Si–O 3.37"]}]}, "starts_in_the_search": 6975, "series": ["SiF₃ bound to a dopant, in which what changes is the group that leaves", "SiF₃–AsH₂ with each etchant"], "structures_ang": {"the separate cluster": ["F -1.300 -0.620 1.153", "Si 0.124 0.010 0.760", "F 0.195 1.382 1.590", "F 1.194 -0.956 1.465", "As 0.564 0.317 -1.513", "H 0.035 -1.090 -1.782", "H -0.812 0.956 -1.673"], "the reactants' complex": ["F 0.581 1.702 3.066", "Si 0.103 0.244 2.601", "F -0.270 -0.498 3.976", "F -1.315 0.466 1.891", "As 1.693 -0.857 1.287", "O -0.341 0.192 -1.480", "O 0.871 -0.273 -2.154", "O -1.407 -1.994 -0.485", "O -1.840 1.091 -3.444", "O 0.511 2.321 -0.184", "H 2.631 -0.884 2.491", "H 1.057 -2.196 1.650", "H 1.448 -0.514 -1.406", "H -0.777 -2.315 0.177", "H -0.986 -1.152 -0.851", "H -2.308 0.320 -3.796", "H -1.265 0.725 -2.699", "H 0.182 1.503 -0.674", "H 1.432 2.118 0.036"], "held point 1": ["F -2.143 1.246 0.562", "Si -0.884 2.234 0.716", "F -1.570 3.663 0.985", "F -0.235 1.840 2.128", "As 0.521 2.325 -1.149", "O -0.105 -0.982 0.090", "O -1.233 -1.571 0.814", "O -1.156 -0.651 -2.313", "O 1.751 -0.681 1.930", "O 1.199 -3.131 -0.749", "H 1.536 1.425 -0.459", "H 1.139 3.605 -0.592", "H -1.839 -0.815 0.902", "H -0.972 0.264 -2.572", "H -0.740 -0.741 -1.401", "H 1.034 -0.789 1.228", "H 2.255 -1.507 1.892", "H 0.758 -3.413 -1.564", "H 0.684 -2.321 -0.447"], "intermediate 1": ["F -0.581 -2.131 0.367", "Si -0.750 -1.600 -1.188", "F -2.324 -1.755 -1.642", "F -0.414 -3.170 -1.758", "As 1.126 -0.801 -2.452", "O -2.022 0.307 0.320", "O -0.975 0.080 -0.674", "O -0.604 -0.227 2.570", "O 0.844 2.055 -0.220", "O 1.539 1.467 2.343", "H 0.699 -1.504 -3.734", "H 0.542 0.537 -2.876", "H -1.530 0.165 1.176", "H 0.188 0.368 2.551", "H -0.288 -1.072 2.212", "H 1.344 1.748 1.412", "H 1.564 1.936 -0.858", "H 1.437 2.269 2.878", "H 0.205 1.328 -0.427"], "saddle 1": ["F 1.243 2.361 -1.004", "Si -0.336 2.073 -0.684", "F -0.689 1.691 -2.251", "F -1.188 3.469 -0.734", "As 0.123 2.486 1.784", "O -0.869 0.679 0.031", "O -1.445 -0.550 -0.975", "O -1.072 -2.319 1.165", "O 1.030 -1.286 -1.824", "O 1.590 -1.587 0.857", "H 0.852 1.206 2.176", "H -1.190 2.058 2.428", "H 0.103 -0.984 -1.633", "H -0.101 -2.136 1.127", "H -1.158 -3.261 0.955", "H 1.507 -1.427 -0.115", "H 1.447 -0.556 -2.305", "H 1.613 -0.701 1.251", "H -1.461 -1.219 -0.249"], "the products' complex": ["F -0.285 -1.793 -0.370", "Si -0.458 -0.554 -1.539", "F -1.096 -1.669 -2.566", "F -0.589 0.616 -2.793", "As -2.506 1.758 -0.973", "O -1.490 0.269 -0.537", "O 2.741 0.045 0.780", "O 0.973 -1.668 2.090", "O 1.206 -0.330 -1.488", "O -1.066 0.335 2.213", "H -2.969 1.946 0.472", "H -1.384 2.787 -0.803", "H 2.604 0.964 1.054", "H 2.197 -0.058 -0.037", "H 0.509 -1.885 1.257", "H 1.690 -1.071 1.778", "H 1.515 0.336 -2.121", "H -1.232 0.306 1.243", "H -0.361 -0.333 2.339"], "held point 2": ["F 0.577 -0.897 1.795", "Si -0.015 -2.212 1.098", "F -1.227 -1.690 0.178", "F -0.773 -2.987 2.284", "As 1.492 -3.600 -0.033", "O -0.556 1.429 -0.561", "O -1.746 0.885 -1.217", "O 1.263 -0.297 -1.361", "O -1.316 1.784 1.923", "O -0.128 3.710 -1.793", "H 2.598 -2.569 0.143", "H 1.817 -4.296 1.287", "H -1.786 -0.018 -0.857", "H 0.603 0.391 -1.031", "H 2.036 -0.195 -0.789", "H -1.854 2.588 1.924", "H -1.025 1.667 0.962", "H 0.335 3.486 -2.613", "H -0.293 2.823 -1.339"], "intermediate 2": ["F -1.760 -0.125 1.325", "Si -0.888 -1.564 0.798", "F -0.115 -3.012 0.336", "F -1.658 -2.377 2.010", "As -1.946 -1.375 -1.329", "O 0.564 1.938 1.505", "O -0.815 2.363 1.535", "O 0.589 -0.881 1.188", "O 2.057 -0.531 -1.152", "O 1.209 2.078 -1.080", "H -1.686 0.118 -1.480", "H -0.716 -1.769 -2.136", "H -1.291 1.501 1.456", "H 0.563 0.067 1.443", "H 1.567 -1.024 -1.829", "H 0.400 2.151 -1.609", "H 1.603 -0.757 -0.307", "H 1.517 1.145 -1.212", "H 0.807 2.053 0.538"], "saddle 2": ["F 1.809 0.200 2.486", "Si 1.280 -0.335 0.947", "F 2.916 -0.630 0.499", "F 1.196 -1.967 1.509", "As 1.513 1.945 -0.010", "O 0.706 -0.887 -0.713", "O 0.305 -2.306 -0.851", "O -2.346 0.805 0.097", "O -1.262 0.121 -1.943", "O -0.410 -0.068 1.457", "H 2.086 1.603 -1.383", "H 0.115 2.181 -0.570", "H 0.535 -2.647 0.040", "H -1.567 0.499 0.716", "H -2.383 1.774 0.155", "H -0.415 -0.269 -1.484", "H -1.732 -0.625 -2.352", "H -1.876 0.490 -1.005", "H -0.470 0.116 2.405"], "intermediate 3": ["F 1.467 0.075 2.489", "Si 1.206 -0.451 0.900", "F 2.853 -0.642 0.580", "F 1.097 -2.064 1.431", "As 1.052 1.883 0.124", "O 0.646 -0.909 -0.729", "O 0.259 -2.309 -0.977", "O -2.452 1.002 -0.025", "O -1.175 0.319 -2.318", "O -0.749 -0.401 1.424", "H 2.427 2.275 0.661", "H 1.589 1.686 -1.291", "H 0.469 -2.728 -0.116", "H -1.384 0.167 0.883", "H -2.267 1.943 0.122", "H -0.471 -0.126 -1.780", "H -1.614 -0.396 -2.802", "H -2.085 0.813 -0.928", "H -0.866 -0.137 2.351"], "saddle 3": ["F 1.597 0.011 2.403", "Si 1.462 -0.509 0.811", "F 3.066 -0.762 0.520", "F 1.103 -2.046 1.371", "As 1.022 1.796 0.165", "O 0.783 -0.920 -0.757", "O 0.734 -2.330 -1.167", "O -2.560 1.330 -0.119", "O -1.254 0.161 -2.224", "O -1.191 -0.421 1.576", "H 2.361 2.272 0.727", "H 1.569 1.715 -1.256", "H 0.575 -2.784 -0.316", "H -1.693 0.228 1.031", "H -2.064 2.152 0.019", "H -0.509 -0.229 -1.705", "H -1.727 -0.598 -2.595", "H -2.150 0.938 -0.931", "H -1.124 -0.005 2.448"]}, "run_times": ["search by a learned potential (OrbMol-v2) plus a model of solvation, 2 runs (12 to 19 atoms): 329 to 1,584 s each on 16 vCPUs (AMD EPYC).", "convergence of saddles, with the descents to their ends, by B3LYP-D4 in C-PCM water, in PySCF, 11 runs (19 atoms): 259 to 1,390 s each on 8 vCPUs (AMD EPYC, Intel Xeon).", "relaxation of the lowest candidates by B3LYP-D4 in C-PCM water, in PySCF, 5 runs (19 atoms): 305 to 632 s each on 8 vCPUs (AMD EPYC, Intel Xeon).", "vibrations by B3LYP-D4 in C-PCM water, in PySCF, 10 runs (19 atoms): 321 to 816 s each on 16 vCPUs (AMD EPYC, Intel Xeon).", "def2-TZVPD single points in PySCF, in four functionals in SMD water, and in ωB97M-V also in C-PCM and a vacuum, 20 runs (3 to 19 atoms): 18 to 775 s each on 4 vCPUs (AMD EPYC, Intel Xeon).", "search by a learned potential (OrbMol-v2) plus a model of solvation, 4 runs (3 to 8 atoms): 10 to 167 s each on 4 vCPUs (AMD EPYC).", "relaxation of the lowest candidates by B3LYP-D4 in C-PCM water, in PySCF, 5 runs (3 to 12 atoms): 17 to 207 s each on 4 vCPUs (AMD EPYC, Intel Xeon).", "vibrations by B3LYP-D4 in C-PCM water, in PySCF, 5 runs (3 to 12 atoms): 7 to 170 s each on 4 vCPUs (AMD EPYC)."]}